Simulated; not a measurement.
{"formula": "Hf2VPt", "space_group": "P4/mmm", "property": "magnetic ordering temperature, exchange couplings and magnons", "method": {"name": "r²SCAN linear response, with a classical Monte Carlo", "program": "The DFT code and UppASD 6.0.2"}, "notes": ["The spins are turned slightly, with all the electrons free to relax, and the energy is mapped on E = −Σ J e·e over pairs of unit vectors, so a positive J favours parallel spins.", "The Curie–Weiss temperature is much rougher than an ordering temperature, and can have the wrong sign where couplings compete.", "A coupling's neighbours are the number of such pairs that an atom of its first site has, on average.", "The values leave out spin–orbit coupling.", "The remaining notes are on the crystal's structure and ground state.", "r²SCAN can give a metal moments that are too large, or that the real one lacks, and can choose the wrong order."], "caution": "Some of these results are doubtful; see the notes after them.", "structure": {"cell": {"a": 3.37, "c": 6.365}, "sites": [["Hf", "2g", 0, 0, 0.248], ["V", "1c", 0.5, 0.5, 0], ["Pt", "1d", 0.5, 0.5, 0.5]], "relaxed_in": "r²SCAN", "starting_structure": "a calculated one from the Alexandria database"}, "values": {"curie_temperature_K": 48, "mean_field_temperature_K": 66, "curie_weiss_temperature_K": 66, "model_keeps_the_order": true, "magnon_bandwidth_meV": 44, "mean_spins_with_what_they_induce_μB": {"V": 1.95}, "chief_couplings": [{"pair": "V–V", "distance_Å": 3.37, "neighbours": 4, "J_meV": -0.54}, {"pair": "V–V", "distance_Å": 4.77, "neighbours": 4, "J_meV": 1.87}, {"pair": "V–V", "distance_Å": 6.36, "neighbours": 2, "J_meV": -2.07}, {"pair": "V–V", "distance_Å": 6.74, "neighbours": 4, "J_meV": -1.2}, {"pair": "V–V", "distance_Å": 7.2, "neighbours": 8, "J_meV": 0.88}, {"pair": "V–V", "distance_Å": 7.95, "neighbours": 8, "J_meV": 1.28}, {"pair": "V–V", "distance_Å": 9.27, "neighbours": 8, "J_meV": 0.68}]}, "ground_state": {"method": "r²SCAN", "program": "dft", "energy_above_hull_meV_per_atom": 59, "magnetic_order": "ferromagnetic"}, "notes_on_the_results": {"notes": ["In this calculation it is a metal.", "All of one atom's couplings add up to: V +17.0 meV. The model fades them out between 12 and 24 Å, and each sum is of the faded ones, though the chief couplings are given whole.", "In the model this order is stable against every small turn, so no spiral, canting or other order lies lower.", "Couplings that oppose this order cancel 56% of those that favour it. The Monte Carlo's figure is sensitive to errors in that share.", "The magnons are from linear spin-wave theory without anisotropy, and the stiffness D of ħω = Dq² is 83 meV Å², the geometric mean of three principal values that run from 41 to 340. That is an exchange stiffness A of 0.89 pJ/m. But the long waves depend too much on distant couplings for that to be given as a value. The higher magnons would be broadened by the electrons' spin flips.", "The response is on a k-mesh of 1,800 points, with a smearing of 0.1 eV.", "A metal's distant couplings converge slowly. In our test on 142 metals of up to 16 atoms, by the force theorem, a k-mesh 1.5 times as fine, with the couplings faded out by 36 Å, changed the mean-field temperature by a median 1%. It changed those stiffnesses and magnon speeds that we would give as values by a median 3%, and one in ten by over 14%, and it reversed the order's stability against small turns in 9 of the metals."]}, "run_times": {"this_property": ["r²SCAN single point (4 atoms, 192 k-points, spin-polarised, light settings): 9 s on 4 vCPUs (Intel Xeon).", "r²SCAN single point with exchange couplings (4 atoms, 1,800 k-points, spin-polarised): 5.3 min on 8 vCPUs (Intel Xeon).", "UppASD, classical Heisenberg Monte Carlo temperature scan with the model's ground state and spin waves (1 spin and 399 couplings per cell, supercells of some thousands of spins): 6.0 min on 2 vCPUs (AMD EPYC).", "Together these used 55 vCPU-minutes."]}}